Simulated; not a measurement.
{"formula": "Bi3WO7", "space_group": "C2", "property": "effective masses", "method": {"name": "r²SCAN+U without spin–orbit coupling or phonons, as the bare bands' conductivity masses, averaged over each edge's carriers at 300 K", "program": "The DFT code and BoltzTraP2 26.3.1"}, "notes": ["A carrier's mass is the harmonic mean over directions.", "The distance to the next band is the least at one k-point, among the states within 0.1 eV of the edge.", "Spin–orbit coupling on its heavy atoms can change the masses markedly.", "The moments are held in their order, which a real crystal may have lost at 300 K. Another order, even of nearly the same energy, can halve or double a heavy mass.", "These masses can depend strongly on the U, and with the same U two codes differed by a quarter in one of our tests. Real carriers in such a crystal may hop as small polarons, which are left out.", "The remaining notes are on the crystal's structure and ground state.", "The gap in r²SCAN+U may be too narrow, but a U on Mo or W can also open a gap in a crystal that is really a metal.", "The magnetic orders were compared without spin–orbit coupling, which is strong on W, and can change which is lowest.", "r²SCAN+U can choose the wrong magnetic order, or give one to a crystal that really has none.", "A U can give moments to a compound with one d electron that really has none, as it does the metal SrVO₃, and VO₂, whose ions really pair.", "With a U, an order of the d orbitals can distort a crystal far more than it really does."], "caution": "Some of these results are doubtful; see the notes after them.", "values": {"electron_mass_mₑ": 2.4, "electron_masses_by_direction_mₑ": {"at 2° from a": 1.1, "along b": 4.2, "at 2° from the normal to the ab plane": 7.3}, "electron_density_of_states_mass_mₑ": 5.9, "effective_density_of_conduction_states_at_300_K_per_cm3": 3.6e+20, "distance_to_the_next_conduction_band_of_its_spin_eV": 0.01, "hole_mass_mₑ": 4.6, "hole_masses_by_direction_mₑ": {"along b": 2.9, "at 9° from [10−1]": 5.7, "at 10° from [101]": 7.7}, "hole_density_of_states_mass_mₑ": 3.8, "effective_density_of_valence_states_at_300_K_per_cm3": 1.9e+20, "distance_to_the_next_valence_band_of_its_spin_eV": 0.11}, "structure": {"cell": {"a": 7.762, "b": 11.046, "c": 7.621, "beta": 91.01}, "sites": [["Bi", "4c", 0.0474, 0, 0.2488], ["Bi", "4c", 0.2338, 0.26, 0.0205], ["Bi", "4c", 0.2386, 0.7418, 0.4927], ["W", "4c", 0.0055, 0.4909, 0.2504], ["O", "2a", 0, 0.1515, 0], ["O", "2a", 0, 0.4211, 0], ["O", "2a", 0, 0.891, 0], ["O", "2b", 0, 0.1589, 0.5], ["O", "2b", 0, 0.5284, 0.5], ["O", "2b", 0, 0.8774, 0.5], ["O", "4c", 0.1587, 0.6077, 0.1958], ["O", "4c", 0.1646, 0.3529, 0.2881], ["O", "4c", 0.202, 0.61, 0.7779], ["O", "4c", 0.2058, 0.3786, 0.7202]], "relaxed_in": "r²SCAN+U (U = 3 eV on W)", "starting_structure": "a calculated one from the Alexandria database"}, "ground_state": {"method": "r²SCAN+U", "program": "dft", "energy_above_hull_meV_per_atom": 80, "magnetic_order": "antiferromagnetic"}, "notes_on_the_results": {"notes": ["HSE06 puts a band edge in another valley, so the masses may differ from these.", "The magnetic cell is twice as large as the crystal's primitive cell. That folds the bands, so the next band can be the same one, brought from another wavevector.", "The remaining notes are on the crystal's structure and ground state.", "The crystal's relaxation began in space group C222_1 with 22 atoms in the primitive cell, and didn't keep that symmetry.", "The ground state's band edges weren't searched for again with spin–orbit coupling, so its gap with that may be too wide."], "on_the_method": {"known_error": "We have no test on magnets or on bands as narrow as its holes', whose masses depend strongly on the functional and the U, and whose real carriers often hop as small polarons."}}, "run_times": {"this_property": ["r²SCAN+U single point with band energies, 6 runs (44 atoms, 64 k-points, spin-polarised): from 80 s (bands at 27 k-points) to 8.8 min (bands at 320 k-points) on 16 vCPUs (AMD EPYC), summing to 30 min.", "BoltzTraP2, band interpolation and Boltzmann transport (44 atoms, 16 bands, 503 irreducible k-points): 21 s on 4 vCPUs (AMD EPYC).", "Together these used 8.0 vCPU-hours."]}}